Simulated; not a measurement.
{"material": "amorphous Mg₀.₉Y₀.₁O₁.₀₅ on GaN", "family": "amorphous insulators on GaN and silicon carbide", "design": {"channel": "GaN", "host": "Mg", "guest": "Y", "share": 0.1, "nitrogen": 0}, "what": "one cell of amorphous Mg₀.₉Y₀.₁O₁.₀₅", "formula": "Mg56Y6O65", "method": "Quenched from the melt with the learned potential PET-MAD, which also gave the vibrations, and relaxed with its cell in r²SCAN (our DFT code). The gap with vibrations is from one snapshot, so its difference from the gap at rest is noisy. A gap is at Γ. It passes over one filled level for every 20 anions, and up to as many empty ones that are spread over fewer than ten atoms. The optical permittivity is from r²SCAN in VASP.", "check_against_measurements": {"summary": "Barriers for holes were compared with 18 photoemission values from three groups, mostly of simple oxides on GaN. A change of insulator within one group's values was 0.63 eV off, against 1.03 eV for predicting no change, but among the metal oxides alone it was hardly better than predicting no change. Barriers for electrons failed the same check (1.6 eV off, no better than no change), and oxynitrides, the interface's own dipole and the other properties are unchecked.", "properties": {"barrier for holes": {"bar": "missed, with an error in a change of 0.63 eV, where 0.5 was allowed and predicting no change gives 1.03", "least_change_taken_as_resolved": "0.65 eV"}}, "failed": {"barrier for electrons": "an error in a change of 1.63 eV, against a bar of 0.50 and 1.60 for predicting no change"}}, "known_limit": "Against 12 measured cases on GaN and SiC, ten of this method's conduction edges were within about 0.8 eV, as often high as low. MgO's was about 3 eV too low, and that of an oxide of Al and Ti 1.5 eV too high. So a change in the barrier for electrons between insulators was no better than predicting none.", "caveats": ["By our own rule, a cell is partly crystallised if its cations' strongest Bragg peak is over half a perfect crystal's. Glassy ones have 0.15 to 0.4 of it, and some lie between.", "The hybrid's gaps of these glasses can miss those of real films by about 2 eV either way. Silica's is 9.9 eV against a measured 8.9 (Afanas'ev and Stesmans, 2000), and MgO's barriers on GaN are 2.3 eV for holes and 0.1 for electrons, against a measured 1.2 and 2.8 (Supardan and colleagues, 2019)."], "quench_ps": 13.8, "partly_crystallised": false, "density_g_cm3": 3.165, "optical_permittivity_zz": 2.994, "gap_ev": {"r2scan": 3.375, "hse06": 4.33, "dielectric_dependent_pbe0": 5.839, "dielectric_dependent_pbe0_with_vibrations": 5.5}, "cations": {"Mg": {"anions_around": 4.518, "median_bond_angstrom": 2.024}, "Y": {"anions_around": 6.5, "median_bond_angstrom": 2.293}}, "largest_force_left_ev_angstrom": 0.027, "structure_from_learned_potential": {"lattice_angstrom": [[11.529, 0.0, 0.0], [0.0, 11.529, 0.0], [0.0, 0.0, 11.529]], "sites_fractional": [["Mg", 0.1504, 0.6526, 0.6814], ["O", 0.7755, 0.5157, 0.8747], ["O", 0.3827, 0.009, 0.162], ["Y", 0.2134, 0.9533, 0.9096], ["O", 0.2675, 0.4432, 0.3912], ["O", 0.23, 0.2345, 0.4812], ["O", 0.8454, 0.9567, 0.3878], ["Mg", 0.6694, 0.1406, 0.881], ["O", 0.5997, 0.0433, 0.758], ["Mg", 0.198, 0.6821, 0.9558], ["O", 0.6795, 0.6757, 0.3105], ["O", 0.8862, 0.1116, 0.1964], ["O", 0.4127, 0.3824, 0.5732], ["O", 0.9416, 0.7459, 0.2406], ["Mg", 0.9691, 0.5644, 0.8845], ["O", 0.4138, 0.9114, 0.9244], ["Mg", 0.4388, 0.0196, 0.7879], ["Mg", 0.3747, 0.2399, 0.8835], ["Mg", 0.1165, 0.7675, 0.1995], ["Mg", 0.2717, 0.1497, 0.1475], ["O", 0.5608, 0.8955, 0.3517], ["Mg", 0.4686, 0.897, 0.5007], ["Mg", 0.38, 0.852, 0.0909], ["Mg", 0.9135, 0.7541, 0.7153], ["Mg", 0.2407, 0.7795, 0.4205], ["Mg", 0.3622, 0.4877, 0.808], ["Mg", 0.698, 0.467, 0.7285], ["Mg", 0.6106, 0.3691, 0.9403], ["O", 0.0947, 0.8798, 0.3264], ["Mg", 0.4729, 0.389, 0.2005], ["Mg", 0.8472, 0.3498, 0.9282], ["Mg", 0.2403, 0.3978, 0.5631], ["Mg", 0.8896, 0.7315, 0.0804], ["O", 0.0819, 0.0377, 0.552], ["Mg", 0.0123, 0.4708, 0.1352], ["Mg", 0.0608, 0.2198, 0.5318], ["Mg", 0.1596, 0.018, 0.3872], ["O", 0.6386, 0.5853, 0.5732], ["O", 0.478, 0.7234, 0.146], ["O", 0.359, 0.6225, 0.9153], ["Mg", 0.1993, 0.3002, 0.3077], ["O", 0.2794, 0.9766, 0.7282], ["Mg", 0.6413, 0.6577, 0.1393], ["O", 0.2121, 0.8152, 0.0621], ["Mg", 0.6187, 0.07, 0.5869], ["O", 0.1679, 0.3005, 0.1042], ["Mg", 0.6605, 0.3089, 0.4089], ["O", 0.3882, 0.2445, 0.2594], ["O", 0.1321, 0.7507, 0.5463], ["O", 0.6337, 0.8948, 0.5681], ["Mg", 0.8474, 0.6114, 0.2889], ["Mg", 0.8706, 0.5926, 0.5659], ["O", 0.1453, 0.1377, 0.2677], ["Mg", 0.2344, 0.4413, 0.0402], ["Mg", 0.9419, 0.8978, 0.8997], ["O", 0.402, 0.1806, 0.7284], ["O", 0.2848, 0.122, 0.969], ["O", 0.5243, 0.2105, 0.9526], ["Y", 0.1056, 0.2541, 0.9109], ["Mg", 0.8295, 0.1199, 0.3574], ["O", 0.765, 0.434, 0.3364], ["Y", 0.5101, 0.0675, 0.2938], ["Mg", 0.3163, 0.5732, 0.2959], ["Mg", 0.1551, 0.8906, 0.6415], ["O", 0.7215, 0.7566, 0.0392], ["O", 0.0351, 0.3833, 0.2822], ["O", 0.9135, 0.9106, 0.0729], ["Mg", 0.5138, 0.2976, 0.6741], ["Mg", 0.3764, 0.7626, 0.8109], ["Mg", 0.4726, 0.0624, 0.0264], ["Mg", 0.725, 0.1687, 0.1499], ["O", 0.7456, 0.7766, 0.7609], ["O", 0.1707, 0.6549, 0.3136], ["O", 0.2966, 0.9328, 0.4729], ["Y", 0.435, 0.5769, 0.5659], ["Mg", 0.7567, 0.6802, 0.8951], ["O", 0.6251, 0.0391, 0.1034], ["O", 0.7284, 0.3058, 0.0544], ["Mg", 0.9163, 0.3956, 0.4187], ["O", 0.9557, 0.2478, 0.0229], ["Mg", 0.517, 0.7474, 0.3054], ["O", 0.7948, 0.0142, 0.9061], ["O", 0.4768, 0.0791, 0.4904], ["Mg", 0.021, 0.2272, 0.1857], ["Y", 0.8161, 0.2413, 0.6433], ["O", 0.8695, 0.769, 0.5368], ["O", 0.8587, 0.5488, 0.1293], ["Mg", 0.9183, 0.9435, 0.5434], ["O", 0.2723, 0.3708, 0.8897], ["Mg", 0.6478, 0.5383, 0.4067], ["O", 0.1048, 0.5598, 0.0243], ["O", 0.5841, 0.4939, 0.0959], ["Mg", 0.9942, 0.0659, 0.7261], ["O", 0.0128, 0.2321, 0.7023], ["O", 0.9987, 0.4035, 0.859], ["Mg", 0.9966, 0.4209, 0.6889], ["Mg", 0.0082, 0.7419, 0.4164], ["O", 0.9878, 0.5999, 0.7064], ["O", 0.3477, 0.4932, 0.1515], ["O", 0.8275, 0.0501, 0.6451], ["O", 0.2741, 0.5391, 0.668], ["O", 0.3987, 0.6845, 0.4075], ["O", 0.0718, 0.4051, 0.5356], ["O", 0.9478, 0.5736, 0.4182], ["O", 0.9947, 0.8973, 0.7279], ["Mg", 0.7204, 0.8481, 0.4236], ["Mg", 0.6289, 0.7449, 0.6457], ["O", 0.6417, 0.2449, 0.5679], ["Mg", 0.3988, 0.326, 0.4165], ["Mg", 0.7384, 0.4324, 0.1603], ["O", 0.5295, 0.4312, 0.7908], ["Mg", 0.7316, 0.9238, 0.0428], ["O", 0.8992, 0.2312, 0.4616], ["O", 0.9286, 0.7266, 0.9106], ["O", 0.46, 0.7389, 0.6677], ["Mg", 0.9389, 0.9281, 0.2452], ["Y", 0.3109, 0.1005, 0.5808], ["O", 0.8329, 0.4324, 0.6164], ["Mg", 0.4425, 0.5875, 0.0537], ["O", 0.2004, 0.7672, 0.8066], ["Mg", 0.1062, 0.511, 0.3937], ["Mg", 0.7357, 0.9464, 0.7477], ["O", 0.6713, 0.1757, 0.3106], ["O", 0.5316, 0.4216, 0.3616], ["Mg", 0.9208, 0.0805, 0.0237], ["O", 0.7308, 0.2865, 0.8125], ["O", 0.046, 0.0517, 0.8994]]}, "structure_after_r2scan": {"lattice_angstrom": [[11.666, 0.056, -0.097], [0.056, 11.509, 0.208], [-0.097, 0.208, 11.472]], "sites_fractional": [["Mg", 0.1451, 0.6466, 0.6696], ["O", 0.7387, 0.4977, 0.8777], ["O", 0.4026, 0.0223, 0.1664], ["Y", 0.2293, 0.9707, 0.9168], ["O", 0.2626, 0.4447, 0.3888], ["O", 0.2223, 0.2318, 0.4861], ["O", 0.8497, 0.952, 0.3933], ["Mg", 0.6767, 0.1296, 0.889], ["O", 0.6061, 0.0418, 0.7629], ["Mg", 0.2155, 0.6942, 0.9564], ["O", 0.68, 0.6788, 0.3165], ["O", 0.8912, 0.1042, 0.2016], ["O", 0.4062, 0.3785, 0.5702], ["O", 0.9363, 0.7454, 0.2449], ["Mg", 0.007, 0.5738, 0.8853], ["O", 0.4219, 0.9422, 0.9407], ["Mg", 0.449, 0.0199, 0.7888], ["Mg", 0.3703, 0.244, 0.8857], ["Mg", 0.1113, 0.7744, 0.193], ["Mg", 0.2839, 0.155, 0.1535], ["O", 0.5618, 0.8966, 0.3634], ["Mg", 0.4704, 0.889, 0.5159], ["Mg", 0.3875, 0.8669, 0.097], ["Mg", 0.9029, 0.7476, 0.7214], ["Mg", 0.2386, 0.7855, 0.4139], ["Mg", 0.3653, 0.4935, 0.8056], ["Mg", 0.6836, 0.471, 0.7172], ["Mg", 0.6181, 0.3668, 0.9264], ["O", 0.0929, 0.8841, 0.3177], ["Mg", 0.4786, 0.3993, 0.1989], ["Mg", 0.844, 0.3497, 0.9295], ["Mg", 0.2383, 0.3926, 0.5663], ["Mg", 0.8912, 0.7203, 0.0824], ["O", 0.0925, 0.0325, 0.5498], ["Mg", 0.0283, 0.4693, 0.1351], ["Mg", 0.0559, 0.2125, 0.5467], ["Mg", 0.1574, 0.0194, 0.3813], ["O", 0.6265, 0.5813, 0.5744], ["O", 0.4799, 0.7343, 0.1476], ["O", 0.3687, 0.6378, 0.9023], ["Mg", 0.1889, 0.2995, 0.3195], ["O", 0.2965, 0.9467, 0.729], ["Mg", 0.6381, 0.6696, 0.1478], ["O", 0.2212, 0.8275, 0.0607], ["Mg", 0.6278, 0.0679, 0.5907], ["O", 0.139, 0.3314, 0.0984], ["Mg", 0.6593, 0.3066, 0.4005], ["O", 0.3903, 0.2513, 0.2623], ["O", 0.131, 0.759, 0.5418], ["O", 0.6409, 0.8916, 0.5786], ["Mg", 0.8488, 0.6067, 0.2902], ["Mg", 0.8795, 0.5919, 0.5677], ["O", 0.1521, 0.1438, 0.2591], ["Mg", 0.237, 0.4487, 0.0353], ["Mg", 0.965, 0.881, 0.9012], ["O", 0.3853, 0.1736, 0.7337], ["O", 0.2646, 0.1432, 0.9791], ["O", 0.5215, 0.2183, 0.9523], ["Y", 0.1013, 0.2568, 0.914], ["Mg", 0.8308, 0.1157, 0.3624], ["O", 0.7651, 0.4352, 0.3358], ["Y", 0.499, 0.0712, 0.3219], ["Mg", 0.3088, 0.5764, 0.2876], ["Mg", 0.1387, 0.8853, 0.657], ["O", 0.7263, 0.7498, 0.0384], ["O", 0.0332, 0.3823, 0.2911], ["O", 0.9229, 0.8991, 0.0707], ["Mg", 0.5038, 0.287, 0.6721], ["Mg", 0.3517, 0.7681, 0.7709], ["Mg", 0.4978, 0.0683, 0.0327], ["Mg", 0.7334, 0.1666, 0.1478], ["O", 0.7374, 0.7603, 0.7656], ["O", 0.1649, 0.6574, 0.3094], ["O", 0.3066, 0.9399, 0.4473], ["Y", 0.431, 0.5708, 0.5547], ["Mg", 0.756, 0.6594, 0.9017], ["O", 0.6632, 0.047, 0.0548], ["O", 0.7292, 0.3113, 0.0596], ["Mg", 0.9168, 0.3936, 0.4199], ["O", 0.9503, 0.2295, 0.0144], ["Mg", 0.5154, 0.752, 0.3111], ["O", 0.8222, 0.0014, 0.8818], ["O", 0.4761, 0.0727, 0.514], ["Mg", 0.018, 0.2266, 0.1811], ["Y", 0.8078, 0.2445, 0.6424], ["O", 0.8667, 0.7639, 0.5413], ["O", 0.8726, 0.5456, 0.13], ["Mg", 0.9214, 0.9443, 0.552], ["O", 0.2712, 0.3798, 0.8873], ["Mg", 0.65, 0.5367, 0.4094], ["O", 0.1167, 0.5768, 0.0242], ["O", 0.5874, 0.5099, 0.108], ["Mg", 0.9492, 0.0628, 0.761], ["O", 0.9988, 0.2249, 0.7152], ["O", 0.9932, 0.4112, 0.8678], ["Mg", 0.9887, 0.4171, 0.6962], ["Mg", 0.0053, 0.7454, 0.4137], ["O", 0.9896, 0.5979, 0.7066], ["O", 0.3514, 0.502, 0.1436], ["O", 0.8148, 0.0518, 0.6355], ["O", 0.2765, 0.5441, 0.6619], ["O", 0.3915, 0.6814, 0.397], ["O", 0.0707, 0.4023, 0.5473], ["O", 0.9497, 0.5725, 0.4213], ["O", 0.9795, 0.8965, 0.723], ["Mg", 0.7253, 0.8451, 0.4346], ["Mg", 0.622, 0.7367, 0.6485], ["O", 0.6359, 0.247, 0.5636], ["Mg", 0.397, 0.3343, 0.4129], ["Mg", 0.7416, 0.441, 0.1543], ["O", 0.522, 0.4239, 0.7798], ["Mg", 0.7502, 0.9128, 0.017], ["O", 0.898, 0.2291, 0.4647], ["O", 0.924, 0.7158, 0.9096], ["O", 0.4524, 0.7485, 0.6407], ["Mg", 0.9333, 0.9258, 0.2465], ["Y", 0.3019, 0.0874, 0.5812], ["O", 0.8282, 0.4359, 0.6189], ["Mg", 0.4489, 0.601, 0.049], ["O", 0.1815, 0.7598, 0.7992], ["Mg", 0.1041, 0.5121, 0.3946], ["Mg", 0.7332, 0.9327, 0.7395], ["O", 0.6683, 0.1667, 0.3089], ["O", 0.5317, 0.4249, 0.3627], ["Mg", 0.9288, 0.0659, 0.0234], ["O", 0.7357, 0.2727, 0.8154], ["O", 0.0548, 0.0375, 0.9027]]}, "run_times": ["r²SCAN and HSE06 on the channel's crystal in our DFT code (4 atoms): 11 s on 16 vCPUs (Intel Xeon).", "melt, quench and vibrations of the glass with PET-MAD, 6 runs (127 atoms): 1,212 to 2,663 s each on 4 vCPUs (AMD EPYC, Intel Xeon).", "r²SCAN relaxation of the glass in our DFT code, 6 runs (127 atoms): 217 to 821 s each on 16 vCPUs (Intel Xeon).", "levels of the glass in our DFT code, once with HSE06 and twice with dielectric-dependent PBE0, 6 runs (127 atoms): 315 to 1,377 s each on 16 vCPUs (AMD EPYC, Intel Xeon).", "melt and quench of the insulator on the channel with PET-MAD, 10 runs (310 atoms): 1,360 to 2,900 s each on 16 vCPUs (AMD EPYC, Intel Xeon).", "r²SCAN relaxation of the stack in our DFT code, 10 runs (400 atoms): 349 to 576 s each on 16 vCPUs (AMD EPYC, Intel Xeon)."]}